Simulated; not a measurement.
{"formula": "BaCu2S2", "space_group": "I4/mmm", "property": "refractive index and optical absorption", "method": {"name": "r²SCAN by independent particles, moved to HSE06's gap, without excitons, local fields, phonons or spin–orbit coupling", "program": "dft", "known_error": "In our tests on 54 crystals with direct gaps over 1.2 eV, it missed the refractive index measured below the gap by 3% on average, while Abbe numbers were about a quarter too high, and absorption near the edge was often only half the measured."}, "notes": ["The onsets share the error of HSE06's gap. In our tests on 80 compounds of Cu or Ag, HSE06 missed the measured gap by 0.35 eV on average, and was usually too narrow.", "The remaining notes are on the crystal's structure and ground state.", "A real form can lie above another if it is made at high pressure or temperature. DFT can also misrank two forms, as r²SCAN puts rutile above anatase, and hcp Co above bcc.", "r²SCAN puts Cu's and Ag's filled d levels too high, so such a compound's gap is typically 0.6 to 1.1 eV too narrow, and can close."], "caution": "Some of these results are doubtful; see the notes after them.", "values": {"refractive_index_at_long_wavelengths": 2.75, "electronic_permittivity": 7.56, "refractive_index_at_589_nm": 2.87, "refractive_index_at_589_nm_by_polarisation": {"across c": 2.75, "along c": 3.11}, "birefringence_at_long_wavelengths": 0.024, "birefringence_at_589_nm": 0.365, "abbe_number": null, "onset_of_direct_absorption_at_1_per_μm_eV": 1.45, "onset_above_band_gap_eV": 0.0, "onset_of_direct_absorption_at_10_per_μm_eV": 2.66, "direct_absorption_at_589_nm_per_μm": 4.0, "efficiency_of_an_ideal_solar_cell_0.5_μm_thick_by_direct_absorption_percent": 32.1}, "structure": {"cell": {"a": 3.888, "c": 12.642}, "sites": [["Ba", "2a", 0, 0, 0], ["Cu", "4d", 0, 0.5, 0.25], ["S", "4e", 0, 0, 0.3598]], "relaxed_in": "r²SCAN", "starting_structure": "a calculated one from the Materials Project"}, "ground_state": {"method": "r²SCAN", "program": "dft", "energy_above_hull_meV_per_atom": 12, "magnetic_order": "none"}, "notes_on_the_results": {"notes": ["Every transition is moved up by 0.71 eV, which makes the least direct gap 1.45 eV, as in HSE06. That is also its band gap.", "The transition across r²SCAN's least direct gap, at Γ, is allowed: its Kane energy 2|p|²/m is 1.5 eV, as a mean over polarisations (2.3 across c and 0.00 along c). That is summed over the 2 transitions within about 0.03 eV of the lowest.", "Some polarisation reaches 1 per μm at 1.45 eV, and at 1.88 eV all of them do, a spread of 0.43 eV. By axis, it is first reached at 1.45 eV across c and 1.88 eV along c.", "Up to 8 eV, the mean ε₂, smoothed, has peaks of 1.8 at 1.7 eV, 6.4 at 4.0 eV, 8.0 at 5.2 eV and 7.5 at 6.2 eV.", "Light of 589 nm lies above the direct gap, so the index there is the real part of a complex one, which we haven't tested and which can change fast with the wavelength. The mean index rises by 0.3267 from 656 to 486 nm, for an Abbe number of 5.7, which doesn't count, since the crystal absorbs at or near those wavelengths.", "Sunlight (AM1.5G) offers 31.0 mA/cm² above the band gap of 1.45 eV, of which a film 500 nm thick on a mirror, with no reflection at its front, absorbs 30.4. With only the radiative loss of a perfect absorber with that gap, a film's efficiency would be 32.1%.", "The remaining notes are on the crystal's structure and ground state.", "Another structure of this formula, a measured one (COD 1521193) in space group Pnma, lies 9 meV per atom below the crystal."]}, "run_times": {"this_property": ["HSE06 single point with band energies (5 atoms, 147 k-points, bands at 1 k-point): 19 s on 16 vCPUs (AMD EPYC).", "r²SCAN single point with independent-particle optics, 2 runs (5 atoms, 400 k-points): 7 s (1 k-point for the optics, 13 empty bands) and 2.2 min (25 empty bands) on 4 vCPUs (Intel Xeon).", "Together these used 14 vCPU-minutes."]}}